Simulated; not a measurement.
{"formula": "SrIrPtAl5", "space_group": "Imm2", "property": "orbital make-up of the electronic states", "method": {"name": "r²SCAN, with Löwdin's projections of the states", "program": "our DFT code", "known_error": "In our tests on 61 crystals, our DFT code and VASP agreed within 0.05 eV on a centre and 1 point on a share nine times in ten, but another choice of orbitals often changes a share by 10 to 60% of itself, and typically moves a centre by 0.1 eV, or by 0.3 for an early metal's d and 0.7 for a metal's p."}, "notes": ["Our DFT code projects the states on free atoms' orbitals, made orthogonal by Löwdin's method, and our own script averages over energy, so counts and shares are approximate.", "A shell's centre is the mean energy of the middle 80% of its filled states, over all its element's atoms, and its marks are the means around their 10% and 90% points. Its count includes its share of the bonds, so a formally empty shell has one too.", "Energies are from the Fermi level, and states are counted down to −12 eV, or −17 for Al 3p. A shell may have gaps between its marks, so its centre is a mean and needn't be a level. Weight in a distant band can pull a mark far out, and the centre too.", "Densities of states are of both spins, and are converged to about 5%, except beside narrow peaks and in dips. Those at the Fermi level are averaged over about 0.1 eV, so beside a steep edge they take in its tail.", "The rest of the states lies in shells that aren't named, such as most elements' outer s, or in no orbital, as between the atoms. Most metals' empty p shells aren't projected on, so their neighbours' counts and shares take in part of that weight.", "The empty d shell of Sr is projected on for the shares, and not for the counts.", "The d shell of Sr is wide enough to take in part of the neighbours' states, so its weight at the Fermi level can be too high.", "These states are calculated without spin–orbit coupling, which would split Ir 5d and Pt 5d."], "values": {"filled_shells": {"Ir 5d": {"electrons_per_atom": 8.3, "centre_eV": -3.21, "lower_mark_eV": -4.9, "upper_mark_eV": -1.3}, "Pt 5d": {"electrons_per_atom": 9.1, "centre_eV": -4.38, "lower_mark_eV": -5.8, "upper_mark_eV": -2.5}, "Al 3p": {"electrons_per_atom": 2.2, "centre_eV": -3.44, "lower_mark_eV": -7.5, "upper_mark_eV": -0.5}}, "states_at_the_fermi_level_per_eV_per_atom": 0.39, "mean_states_per_eV_per_atom_in_ranges_from_the_fermi_level": {"−1.5 to 0 eV": 0.48, "−0.3 to 0 eV": 0.4, "0 to 0.3 eV": 0.35, "0 to 1.5 eV": 0.27}, "shares_at_the_fermi_level_percent": {"Al 3p": 54, "Ir 5d": 14, "Sr 4d": 11, "Pt 5d": 6, "the rest": 15}, "states_at_the_fermi_level_per_eV_per_atom_of_its_element": {"Sr 4d": 0.34, "Ir 5d": 0.45, "Pt 5d": 0.19, "Al 3p": 0.34}}, "structure": {"cell": {"a": 4.109, "b": 7.325, "c": 10.104}, "sites": [["Sr", "2a", 0, 0, 0], ["Ir", "2b", 0, 0.5, 0.2317], ["Pt", "2b", 0, 0.5, 0.7628], ["Al", "2b", 0, 0.5, 0.9986], ["Al", "4d", 0, 0.1864, 0.6613], ["Al", "4d", 0, 0.1923, 0.3381]], "relaxed_in": "r²SCAN", "starting_structure": "a calculated one from the Open Quantum Materials Database"}, "ground_state": {"method": "r²SCAN", "program": "our DFT code", "energy_above_hull_meV_per_atom": 32, "magnetic_order": "none"}, "notes_on_the_results": {"notes": ["Within 1.5 eV of the Fermi level the density of states, per eV and atom and averaged over about 0.1 eV, is highest (0.57) at −0.80 eV. Within 1.5 eV of the Fermi level it is lowest (0.22) at +0.70 eV."]}, "run_times": {"this_property": ["Our DFT code, r²SCAN single point with density of states, 2 runs (8 atoms, 10×10×10 k-mesh, 18×18×18 k-mesh for the density of states): 55 to 59 s each on 16 vCPUs (AMD EPYC).", "Of these, the runs added for the analysis of the shells (methods run: r²SCAN) used 16 vCPU-minutes.", "Of these, the runs added for the analysis of the Fermi level (methods run: r²SCAN) used 15 vCPU-minutes.", "A calculation may also rest on runs that weren't added for it."]}}